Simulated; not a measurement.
{"material": "amorphous SiO₂/largely crystalline HfO₂ with an oxide layer of 75% Pb and 25% Th", "family": "dipole layers between amorphous silica and largely crystalline hafnia", "design": {"dopant": "Pb", "codopant": "Th", "share": 25}, "added_cations_1e14_per_cm2": {"Pb": 5.44, "Th": 1.81}, "method": "Learned potentials made this structure. NEP89 quenched the two films, and PET-MAD relaxed them, and then, with every mass set to 25 u, melted the middle of the stack at 5000 K, held it at 3200 K for 4.5 ps, cooled it to 1400 K in 9 ps and then to 100 K, and relaxed it. r²SCAN at 500 eV (PAW, Γ point, dipole correction) then relaxed it for up to 12 steps, towards 0.12 eV/Å. Atoms tagged 0 stayed where the potentials put them, and those tagged 2 moved as one body. The undoped stacks' and crystalline oxides' values were calculated beforehand in the DFT code, with the same PAW files. A threshold shift is the vacuum step of a blank, which is the same stack with a layer of HfO₂, less this stack's.", "check_against_measurements": "This method missed its check: for six elements, differences between mean shifts were 0.32 V off, where 0.25 was allowed and predicting no change gives 0.44. That supports a large change's direction, and not its size. The other quantities are unchecked. No measured shift was compared for Pb. No measured shift was compared for Th.", "limits": "There is no silicon channel, gate metal or fixed charge, and the layer was put at the interface by hand. The potentials have no explicit long-range electrostatics. PET-MAD's energies favour large dipoles more than r²SCAN's do, so it probably exaggerates differences between layers. The slab's free faces can set its gap. The melt's height is fixed by an assumed volume for each oxide, which the added thickness mostly repeats.", "note": "This is one small glass. Its step scatters from glass to glass by 0.6 to 1.2 V, depending on the layer, so only the mean of many is a prediction. A state's shares are as the DFT code divides it among the atoms, and another division would give other shares.", "zero_of_the_shifts": "The blank only adds HfO₂ to HfO₂, which should shift nothing, yet its vacuum step lies 0.26 ± 0.05 V from that of the stack with no layer, for an unknown cause. So the zero of these shifts is unsure by about that much, and those from the blank were mostly more negative than the measured ones.", "threshold_shift_of_all_cells_V": {"mean": -0.705, "standard_error": 0.078, "cells": 128, "mean_from_the_stack_with_no_layer": -0.44}, "r2SCAN": {"vacuum_step_hafnia_less_silica_eV": -1.288, "slab_gap_eV": 3.086, "highest_filled_state_shares": {"O": 0.96, "Si": 0.0, "Hf": 0.04, "Pb": 0.0, "Th": 0.0}, "lowest_empty_state_shares": {"O": 0.43, "Si": 0.01, "Hf": 0.15, "Pb": 0.4, "Th": 0.01}, "threshold_shift_V": -0.002, "largest_force_left_eV_per_angstrom": 0.081, "dopants": {"Pb": {"effective_coordination_number": 3.75, "oxygen_bond_angstrom": 2.366, "share_of_its_oxygens_on_Si": 0.45, "share_of_its_oxygens_on_Hf": 0.65}, "Th": {"effective_coordination_number": 5.61, "oxygen_bond_angstrom": 2.328, "share_of_its_oxygens_on_Si": 0.38, "share_of_its_oxygens_on_Hf": 0.69}}, "Si_O_Si_bridges": 41, "oxygens_on_one_Si": 14, "O_O_bonds": 0}, "structure_from_the_learned_potentials": {"cell_angstrom": [10.5, 10.5, 30.0], "elements": "O Si O Si O O O Si Si Si Si O O O O O O O Si O O O O O O O O Si Si O O O Si Si Si Si O O O O O Si O Si Si O O Si O O O Si Si Si O O Si O O O O O O O O O O Si Si O O Si O O O Hf Hf O O O O Hf Hf O O Hf O O O Hf Hf O Hf O O O O O O Hf Hf Hf O Hf Hf O O O O O O O O O Hf Hf Hf O O O O Hf Hf O O O Hf O O Hf O Hf Hf O Hf O O O O Hf O O O O Pb Pb Pb Th O Th O O O O O O Pb Pb O Pb O O", "tags": "000111001000100001110011001000101100001100001110000111111100111110111110122111221122221221111121112222111211111111122221222222111121212122122222111111111111111111", "positions_angstrom": [[5.39, 8.342, 5.95], [2.246, 3.444, 6.034], [2.34, 6.485, 8.018], [3.558, 8.971, 11.066], [9.047, 5.315, 10.74], [4.113, 10.323, 14.62], [1.194, 2.421, 5.316], [0.856, 8.887, 6.532], [7.794, 4.452, 10.208], [4.861, 2.137, 6.648], [2.404, 6.354, 6.388], [0.125, 1.775, 7.641], [9.703, 9.235, 10.412], [1.341, 10.381, 6.094], [5.27, 7.155, 8.265], [6.27, 3.005, 6.66], [5.158, 4.375, 8.508], [3.635, 3.643, 10.438], [1.944, 1.141, 11.245], [4.436, 7.833, 15.141], [3.773, 2.955, 5.741], [7.704, 4.504, 8.544], [5.357, 1.996, 15.352], [7.029, 7.26, 15.058], [3.962, 6.274, 6.02], [1.108, 8.76, 8.13], [2.554, 8.018, 10.219], [6.443, 4.4, 7.513], [5.823, 9.786, 6.563], [7.312, 9.922, 5.974], [7.537, 0.232, 10.452], [1.628, 7.661, 5.794], [5.75, 7.331, 16.035], [7.074, 1.741, 10.949], [0.986, 2.712, 8.621], [5.941, 8.342, 9.121], [6.418, 5.698, 6.521], [5.719, 9.681, 8.192], [3.148, 0.026, 10.986], [0.602, 8.29, 12.445], [4.353, 1.982, 8.199], [0.433, 1.247, 6.138], [5.031, 0.62, 6.09], [8.786, 10.09, 6.527], [10.205, 9.554, 11.936], [5.075, 8.62, 10.494], [3.689, 8.577, 12.659], [1.553, 7.498, 9.031], [9.752, 8.802, 6.264], [9.444, 0.815, 5.675], [1.853, 4.984, 5.698], [0.897, 7.692, 13.923], [0.096, 5.18, 10.29], [3.525, 8.855, 14.258], [8.989, 9.858, 12.93], [2.23, 2.175, 12.431], [4.312, 0.802, 15.894], [5.8, 2.211, 10.143], [0.121, 3.906, 9.268], [8.699, 10.322, 8.142], [7.507, 8.287, 9.478], [6.495, 4.956, 10.976], [3.763, 5.443, 19.644], [0.351, 6.63, 9.599], [1.595, 1.782, 9.798], [2.088, 3.343, 7.632], [1.121, 4.955, 11.486], [8.412, 9.662, 9.573], [4.652, 3.061, 9.369], [8.194, 2.898, 10.721], [6.836, 1.51, 12.535], [5.295, 6.881, 6.663], [2.763, 2.45, 19.517], [7.845, 0.57, 24.68], [7.517, 9.32, 22.867], [1.885, 5.858, 19.916], [2.122, 2.898, 17.381], [9.579, 6.243, 19.577], [10.286, 0.575, 24.629], [4.988, 9.326, 22.67], [0.473, 9.849, 18.913], [5.335, 4.098, 15.374], [1.154, 4.07, 23.155], [2.594, 4.068, 24.682], [5.035, 7.574, 24.629], [8.99, 5.82, 24.255], [1.278, 4.811, 18.262], [7.845, 4.07, 24.684], [2.267, 2.32, 22.868], [7.312, 2.194, 20.527], [5.215, 4.54, 18.637], [0.463, 2.044, 18.35], [8.653, 5.967, 14.802], [6.141, 0.651, 21.048], [2.595, 0.569, 24.682], [3.9, 10.118, 19.828], [6.789, 5.677, 19.038], [8.367, 9.252, 18.654], [7.517, 2.321, 22.868], [3.739, 5.819, 24.256], [3.74, 9.318, 24.255], [6.404, 4.071, 23.157], [7.39, 4.096, 21.083], [7.881, 6.027, 20.612], [4.032, 1.464, 20.672], [2.267, 9.32, 22.867], [9.79, 4.608, 13.829], [6.79, 7.67, 20.92], [7.16, 4.348, 14.575], [5.278, 5.832, 16.519], [5.331, 0.238, 17.063], [1.106, 4.146, 20.974], [7.272, 1.069, 18.782], [1.756, 6.329, 13.99], [0.806, 2.282, 20.369], [1.153, 0.57, 23.156], [8.991, 2.32, 24.257], [10.286, 4.075, 24.626], [10.24, 2.327, 22.671], [5.386, 2.804, 19.796], [7.845, 7.57, 24.681], [1.154, 7.57, 23.154], [8.99, 9.32, 24.256], [2.594, 7.568, 24.68], [10.238, 9.329, 22.67], [10.238, 5.829, 22.67], [1.996, 9.154, 19.947], [4.0, 4.498, 14.031], [9.276, 1.661, 20.205], [9.386, 0.533, 18.454], [2.267, 5.818, 22.867], [6.836, 1.608, 16.901], [6.404, 7.57, 23.156], [1.732, 0.629, 21.047], [6.404, 0.569, 23.155], [8.737, 1.136, 16.623], [7.517, 5.819, 22.869], [10.286, 7.575, 24.626], [1.448, 7.58, 21.043], [3.74, 2.319, 24.257], [4.989, 2.326, 22.673], [5.035, 4.074, 24.628], [5.035, 0.571, 24.628], [4.988, 5.828, 22.672], [10.012, 7.75, 17.813], [8.58, 2.699, 13.78], [9.403, 4.336, 18.179], [6.214, 9.211, 19.288], [9.105, 5.755, 16.645], [1.677, 4.081, 13.438], [6.556, 3.481, 17.278], [1.957, 8.746, 14.68], [2.927, 1.287, 16.506], [0.645, 0.344, 11.8], [2.124, 7.588, 18.663], [9.997, 7.489, 14.693], [6.859, 9.749, 12.849], [2.541, 6.018, 16.385], [3.907, 3.882, 17.14], [4.436, 5.414, 11.44], [5.903, 8.148, 17.42], [1.484, 3.776, 15.746]]}, "structure_after_r2SCAN": {"cell_angstrom": [10.5, 10.5, 30.0], "elements": "O Si O Si O O O Si Si Si Si O O O O O O O Si O O O O O O O O Si Si O O O Si Si Si Si O O O O O Si O Si Si O O Si O O O Si Si Si O O Si O O O O O O O O O O Si Si O O Si O O O Hf Hf O O O O Hf Hf O O Hf O O O Hf Hf O Hf O O O O O O Hf Hf Hf O Hf Hf O O O O O O O O O Hf Hf Hf O O O O Hf Hf O O O Hf O O Hf O Hf Hf O Hf O O O O Hf O O O O Pb Pb Pb Th O Th O O O O O O Pb Pb O Pb O O", "tags": "000111001000100001110011001000101100001100001110000111111100111110111110122111221122221221111121112222111211111111122221222222111121212122122222111111111111111111", "positions_angstrom": [[5.39, 8.342, 5.95], [2.246, 3.444, 6.034], [2.34, 6.485, 8.018], [3.566, 8.937, 11.035], [9.065, 5.296, 10.746], [4.179, 10.148, 14.544], [1.194, 2.421, 5.316], [0.856, 8.887, 6.532], [7.817, 4.426, 10.205], [4.861, 2.137, 6.648], [2.404, 6.354, 6.388], [0.125, 1.775, 7.641], [9.705, 9.182, 10.375], [1.341, 10.381, 6.094], [5.27, 7.155, 8.265], [6.27, 3.005, 6.66], [5.158, 4.375, 8.508], [3.66, 3.607, 10.46], [1.96, 1.08, 11.207], [4.397, 7.644, 15.029], [3.773, 2.955, 5.741], [7.704, 4.504, 8.544], [5.372, 1.842, 15.204], [7.005, 7.098, 14.822], [3.962, 6.274, 6.02], [1.108, 8.76, 8.13], [2.561, 7.99, 10.202], [6.443, 4.4, 7.513], [5.823, 9.786, 6.563], [7.312, 9.922, 5.974], [7.546, 0.2, 10.446], [1.628, 7.661, 5.794], [5.765, 7.157, 15.848], [7.091, 1.719, 10.934], [0.986, 2.712, 8.621], [5.941, 8.342, 9.121], [6.418, 5.698, 6.521], [5.719, 9.681, 8.192], [3.177, -0.009, 10.941], [0.608, 8.212, 12.374], [4.353, 1.982, 8.199], [0.433, 1.247, 6.138], [5.031, 0.62, 6.09], [8.786, 10.09, 6.527], [10.217, 9.487, 11.893], [5.092, 8.611, 10.494], [3.663, 8.479, 12.598], [1.553, 7.498, 9.031], [9.752, 8.802, 6.264], [9.444, 0.815, 5.675], [1.853, 4.984, 5.698], [0.9, 7.608, 13.851], [0.106, 5.201, 10.258], [3.507, 8.72, 14.193], [9.006, 9.8, 12.89], [2.247, 2.08, 12.411], [4.378, 0.64, 15.802], [5.832, 2.198, 10.117], [0.121, 3.906, 9.268], [8.699, 10.322, 8.142], [7.506, 8.267, 9.46], [6.531, 4.919, 10.998], [3.817, 5.294, 19.368], [0.314, 6.646, 9.548], [1.598, 1.765, 9.784], [2.088, 3.343, 7.632], [1.196, 5.005, 11.398], [8.415, 9.635, 9.556], [4.666, 3.053, 9.37], [8.225, 2.864, 10.705], [6.858, 1.463, 12.515], [5.295, 6.881, 6.663], [2.839, 2.316, 19.309], [8.04, 0.439, 24.431], [7.712, 9.189, 22.618], [1.949, 5.717, 19.713], [2.197, 2.755, 17.187], [9.673, 6.129, 19.35], [10.48, 0.444, 24.38], [5.183, 9.195, 22.422], [0.563, 9.698, 18.626], [5.38, 3.937, 15.147], [1.349, 3.938, 22.907], [2.789, 3.937, 24.433], [5.23, 7.443, 24.38], [9.185, 5.689, 24.007], [1.328, 4.676, 18.055], [8.04, 3.938, 24.435], [2.462, 2.188, 22.619], [7.43, 2.061, 20.28], [5.301, 4.395, 18.395], [0.534, 1.918, 18.142], [8.653, 5.812, 14.592], [6.29, 0.505, 20.796], [2.79, 0.438, 24.433], [4.01, 9.996, 19.579], [6.882, 5.535, 18.793], [8.451, 9.132, 18.341], [7.712, 2.19, 22.62], [3.934, 5.688, 24.008], [3.935, 9.187, 24.006], [6.599, 3.94, 22.908], [7.414, 3.964, 20.835], [7.961, 5.898, 20.355], [4.14, 1.344, 20.427], [2.462, 9.189, 22.618], [9.851, 4.501, 13.648], [6.932, 7.555, 20.675], [7.23, 4.165, 14.408], [5.337, 5.647, 16.336], [5.438, 0.103, 16.94], [1.241, 4.002, 20.747], [7.403, 0.965, 18.533], [1.792, 6.269, 13.92], [0.884, 2.13, 20.168], [1.348, 0.439, 22.907], [9.186, 2.189, 24.008], [10.48, 3.944, 24.377], [10.434, 2.196, 22.423], [5.468, 2.633, 19.526], [8.04, 7.438, 24.432], [1.35, 7.439, 22.905], [9.185, 9.188, 24.007], [2.789, 7.437, 24.431], [10.434, 9.198, 22.421], [10.433, 5.698, 22.421], [2.099, 9.027, 19.648], [4.098, 4.391, 13.782], [9.373, 1.476, 19.996], [9.487, 0.417, 18.188], [2.462, 5.687, 22.618], [6.934, 1.499, 16.673], [6.599, 7.439, 22.907], [1.826, 0.474, 20.798], [6.599, 0.438, 22.906], [8.825, 1.047, 16.361], [7.712, 5.688, 22.621], [10.481, 7.444, 24.378], [1.61, 7.469, 20.791], [3.935, 2.188, 24.009], [5.184, 2.194, 22.424], [5.23, 3.943, 24.38], [5.23, 0.44, 24.379], [5.183, 5.697, 22.423], [10.067, 7.633, 17.532], [8.737, 2.538, 13.66], [9.454, 4.214, 17.985], [6.308, 9.121, 19.038], [9.097, 5.584, 16.424], [1.733, 4.042, 13.31], [6.661, 3.353, 17.07], [1.936, 8.675, 14.625], [2.986, 1.084, 16.42], [0.665, 0.266, 11.743], [2.208, 7.446, 18.391], [9.984, 7.379, 14.584], [6.873, 9.68, 12.759], [2.591, 5.942, 16.308], [3.997, 3.695, 16.926], [4.46, 5.428, 11.395], [5.942, 7.982, 17.216], [1.534, 3.597, 15.557]]}, "run_times": ["melt and quench of 2 cells with the learned potential PET-MAD, 64 runs (162 atoms): 2,107 to 6,017 s each on 4 vCPUs (AMD EPYC, Intel Xeon).", "r²SCAN relaxation, 128 runs (162 atoms): 150 to 1,161 s each on 16 vCPUs (AMD EPYC, Intel Xeon).", "HSE06 single point, 4 runs (162 atoms): 513 to 1,019 s each on 16 vCPUs (AMD EPYC, Intel Xeon)."]}